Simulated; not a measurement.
{"formula": "NbMnCo", "space_group": "Imma", "property": "electric field gradients and quadrupole couplings", "method": {"name": "r²SCAN", "program": "dft", "known_error": "In our tests on 74 crystals, none a known magnet or with a U, 83 quadrupole couplings lay typically 10% from the measured ones, but small ones can be far off, and in four salts with nearly degenerate d orbitals Fe's Mössbauer splittings were mostly 1.6 to 3 times too large."}, "notes": ["The gradients are for atoms at rest. Vzz is the tensor's principal value of largest size. A coupling is the size of eQVzz/h, for the isotope's tabulated quadrupole moment Q (Stone, IAEA, INDC(NDS)-0833, 2021).", "The gradients are those of the magnetic state, whose order, uneven filling of the orbitals or slight distortion can give a site a gradient or an asymmetry that the structure's symmetry forbids. Where it makes a site's atoms differ, the largest is given. An NQR line leaves out the hyperfine field of that order, which would split it.", "The remaining notes are on the crystal's structure and ground state.", "r²SCAN puts the magnetic metals Cr, Fe and Co too low in energy beside many of their compounds, so one that has been made can seem unstable, most of all where that element is among its competing phases.", "r²SCAN can give a metal moments that are too large, or that the real one lacks, and can choose the wrong order."], "caution": "Some of these results are doubtful; see the notes after them.", "structure": {"cell": {"a": 4.789, "b": 4.912, "c": 6.809}, "sites": [["Nb", "4e", 0, 0.25, 0.6285], ["Mn", "4c", 0.25, 0.25, 0.25], ["Co", "4a", 0, 0, 0]], "relaxed_in": "r²SCAN", "starting_structure": "a calculated one from the Alexandria database"}, "values": {"sites": {"Nb": {"Vzz_1e21_V_per_m2": -0.79, "asymmetry": 0.4, "Vzz_axis": "along a", "isotope": "93Nb", "quadrupole_coupling_size_MHz": 6.14, "highest_NQR_line_MHz": 1.01}, "Mn": {"Vzz_1e21_V_per_m2": 1.76, "asymmetry": 0.6, "isotope": "55Mn", "quadrupole_coupling_size_MHz": 14.0, "highest_NQR_line_MHz": 3.96}, "Co": {"Vzz_1e21_V_per_m2": 1.03, "asymmetry": 0.34, "isotope": "59Co", "quadrupole_coupling_size_MHz": 10.5, "highest_NQR_line_MHz": 2.22}}}, "ground_state": {"method": "r²SCAN", "program": "dft", "energy_above_hull_meV_per_atom": 101, "magnetic_order": "antiferromagnetic"}, "notes_on_the_results": {"notes": ["By Löwdin's projections, Nb's d orbitals hold 4.44 electrons, and dxy + dx²−y² − (dxz + dyz)/2 − dz² is −0.03, with z along the axis of Vzz. These counts move charge from anions to cations, so they compare only between sites with like neighbours, and to about 0.03 electron. A positive imbalance makes Vzz more positive, but uneven p orbitals, which aren't counted, often outweigh it.", "At Mn and Co, a coarser mesh of k-points may change the gradient by up to a quarter, or by 0.04 × 10²¹ V/m² where it is small."]}, "run_times": {"this_property": ["r²SCAN single point with electric field gradients, 2 runs (6 atoms, spin-polarised): 66 s (13×13×13 k-mesh) and 2.4 min (17×17×17 k-mesh) on 16 vCPUs (AMD EPYC).", "r²SCAN single point (6 atoms, 1,152 k-points, spin-polarised): 41 s on 16 vCPUs (AMD EPYC).", "Together these used 67 vCPU-minutes."]}}